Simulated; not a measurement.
{"formula": "GeSe", "space_group": "Pnma", "property": "the gap in a hybrid made for molecules, with unscreened exchange at long range", "method": {"name": "a long-range corrected hybrid, starting from the crystal as relaxed in r²SCAN+rVV10", "program": "dft", "settings": {"hybrid": "CAM-B3LYP"}, "run_in": "CAM-B3LYP", "as_run": ["The DFT code calculated the crystal as relaxed in r²SCAN+rVV10, with no atom moved, in CAM-B3LYP, which has 19% exact exchange at short range and 65% at long range, with parameters fitted to molecules."], "in_general": "CAM-B3LYP (Yanai et al., 2004) and LC-ωPBE (Vydrov and Scuseria, 2006) lack a crystal's screening. Spin–orbit coupling and zero-point motion are left out. Allowing for those, in our tests CAM-B3LYP's gaps were 1 to 3 eV too wide in semiconductors and main-group oxides, and LC-ωPBE's 4 to 5, reaching 5 and 7 with partly filled d shells. CAM-B3LYP was within about 1 eV in alkali halides and alkaline-earth fluorides. The DFT code gives the levels and the moments. Our own scripts find the band edges, taking levels between the k-mesh's points from a like hybrid of shorter range."}, "notes": ["The DFT code calculated the crystal as relaxed in r²SCAN+rVV10, with no atom moved, in CAM-B3LYP, which has 19% exact exchange at short range and 65% at long range, with parameters fitted to molecules."], "values": {"band_gap_by_CAM-B3LYP_in_eV": 3.84}, "structure": {"cell": {"a": 10.957, "b": 3.798, "c": 4.547}, "sites": [["Ge", "4c", 0.1242, 0.25, 0.1164], ["Se", "4c", 0.3518, 0.25, 0.9896]], "relaxed_in": "r²SCAN+rVV10", "starting_structure": "a measured one from the Crystallography Open Database"}, "notes_on_the_results": {"notes": ["Band gap (CAM-B3LYP): 3.84 eV, direct, at Γ. r²SCAN+rVV10's own gap is 1.03 eV, and direct."]}, "run_times": {"this_calculation": ["CAM-B3LYP single point (8 atoms, 108 k-points): 43 s on 16 vCPUs (AMD EPYC).", "The DFT code, double-range-separated hybrid single point with band energies (8 atoms, 108 k-points, bands at 6 k-points): 1.8 min on 16 vCPUs (Intel Xeon).", "Together these used 41 vCPU-minutes."]}}